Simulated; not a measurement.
{"material": "amorphous Ga₇₅Fe₂₅", "nominal_atomic_percent": {"Fe": 25.0, "Ga": 75.0}, "how_its_cells_were_made": "The learned potential PET-OMat-S 1.0 cooled 6 melts of about 100 atoms (starting temperature 1000 to 1200 K) at 8 to 9.1 K/ps, with its pressure corrected to DFT's, to 45% of their starting temperature, and then to 300 K in a few ps. VASP, in r²SCAN at one k-point, with collinear spin from a ferromagnetic start, then relaxed each glass's atoms and volume at 0 K. So fast a quench leaves more disorder than a real glass has, and the composition may really crystallise or unmix.", "cell": "Number 1 of 6. One cell's values scatter about the glass's.", "atoms_in_the_cell": {"Fe": 25, "Ga": 74}, "structure": {"method": "A learned potential's quench, relaxed in r²SCAN by VASP.", "cubic_cell_side_angstrom": 11.596, "positions_angstrom": {"Fe": [[11.34, 5.62, 6.11], [8.84, 3.72, 2.92], [4.29, 3.14, 9.97], [1.31, 7.63, 5.79], [9.16, 3.51, 10.1], [10.1, 7.37, 7.29], [4.02, 9.55, 5.42], [0.54, 6.69, 3.48], [0.97, 9.19, 3.86], [6.79, 5.69, 4.49], [3.6, 6.91, 6.5], [5.96, 6.3, 6.95], [5.98, 6.84, 0.49], [10.76, 2.2, 2.91], [8.45, 10.37, 10.28], [9.45, 10.01, 5.51], [4.84, 11.36, 1.57], [5.19, 8.58, 7.35], [1.19, 11.48, 11.0], [1.47, 6.69, 10.84], [3.02, 7.06, 8.92], [10.74, 8.44, 2.44], [8.54, 0.47, 6.43], [6.55, 1.26, 2.25], [1.61, 1.38, 6.6]], "Ga": [[6.34, 1.63, 6.3], [8.61, 9.25, 3.36], [5.22, 4.74, 11.38], [7.67, 3.0, 0.7], [7.96, 7.79, 5.99], [1.55, 7.8, 1.54], [5.04, 1.91, 0.3], [11.26, 0.92, 0.97], [8.0, 5.76, 10.86], [10.26, 3.65, 0.92], [8.97, 2.42, 7.87], [0.73, 10.22, 1.51], [6.75, 10.22, 6.24], [9.28, 10.23, 7.95], [11.33, 4.89, 10.49], [9.04, 5.19, 5.29], [5.05, 1.21, 8.9], [11.56, 9.4, 6.96], [0.45, 3.39, 6.82], [3.0, 7.63, 3.85], [7.32, 5.35, 1.92], [9.21, 2.12, 4.82], [7.42, 8.46, 11.28], [2.59, 4.71, 10.32], [2.44, 1.91, 10.65], [2.6, 0.68, 1.39], [1.32, 2.81, 2.02], [8.9, 0.99, 2.07], [10.93, 0.57, 6.73], [9.41, 8.13, 9.6], [5.66, 10.22, 3.59], [7.04, 4.1, 6.76], [1.45, 11.55, 8.53], [6.49, 3.29, 3.82], [9.56, 9.9, 0.82], [10.09, 4.84, 8.07], [3.7, 7.14, 11.47], [0.72, 1.82, 4.54], [8.93, 1.14, 10.69], [3.64, 10.77, 11.13], [6.67, 9.51, 8.99], [3.34, 4.04, 2.91], [2.9, 2.62, 8.07], [1.63, 9.11, 10.59], [6.92, 11.21, 0.32], [1.06, 5.28, 1.32], [11.4, 2.11, 10.09], [10.73, 7.39, 0.16], [4.66, 4.66, 5.53], [4.47, 1.46, 3.43], [1.79, 10.92, 5.42], [4.72, 6.11, 2.55], [3.99, 0.34, 6.38], [2.54, 9.03, 7.49], [7.71, 0.03, 4.2], [3.12, 10.29, 3.07], [5.1, 9.05, 1.06], [4.23, 10.41, 8.71], [11.19, 4.32, 3.99], [1.73, 5.57, 7.54], [7.97, 6.35, 8.27], [5.43, 7.67, 4.87], [10.8, 10.74, 10.06], [4.54, 4.85, 8.3], [0.23, 7.29, 8.89], [3.21, 2.63, 5.29], [6.86, 7.74, 2.66], [10.85, 11.25, 3.71], [10.5, 7.76, 4.89], [6.73, 3.24, 9.53], [7.4, 0.4, 8.65], [9.91, 6.02, 2.39], [2.06, 5.35, 4.91], [5.59, 7.14, 9.47]]}}, "density": {"method": "The volume that VASP's r²SCAN gave after the learned potential's quench.", "known_error": "Against 31 measured amorphous metals it was 3% high on average, and its root-mean-square error in a change was 9%.", "g_per_cm3": 6.98}}